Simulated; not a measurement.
{"formula": "CoPt3", "space_group": "Pm-3m", "property": "core-level shift in X-ray photoemission", "of": {"line": "Co 2p", "reference": "CoTe₂, in space group 164"}, "method": {"name": "r²SCAN without spin–orbit coupling, with a core electron lifted to the Fermi level on one atom in a supercell of 32 atoms, and the valence electrons relaxed (ΔSCF). Our own script subtracts the reference crystal's result", "program": "VASP 6.6.1", "known_error": "Our only tests on magnets were ten lines of Fe, Co, Ni, NiO, Co₃Sn₂S₂, CuBi₂O₄ and VN (to which r²SCAN gives moments), of which divalent Cu's lay 1.5 eV below the measured one, and the others from 0.7 below to 0.4 above, while in ionic oxides without moments most lines were about 1 eV too high."}, "notes": ["A positive shift is a higher binding energy than the reference's. The initial-state part is from the level's depth in the ground state, and the screening part is positive where the hole is screened less well than in the reference. Satellites, vibrations and surfaces are left out.", "The reference was calculated at its structure as relaxed in r²SCAN+rVV10.", "The remaining notes are on the crystal's structure and ground state.", "r²SCAN can give a metal moments that are too large, or that the real one lacks, and can choose the wrong order."], "caution": "Some of these results are doubtful; see the notes after them.", "values": {"binding_energy_from_the_fermi_level_eV": 778.4, "binding_energy_shift_eV": 0.34, "initial_state_part_eV": 0.83, "screening_part_eV": -0.48, "counted_from": "the Fermi level", "reference_counted_from": "the Fermi level"}, "structure": {"cell": {"a": 3.871}, "sites": [["Co", "1a", 0, 0, 0], ["Pt", "3c", 0, 0.5, 0.5]], "relaxed_in": "r²SCAN", "starting_structure": "a measured one from the Crystallography Open Database"}, "ground_state": {"method": "r²SCAN", "program": "our DFT code", "energy_above_hull_meV_per_atom": 0, "magnetic_order": "ferromagnetic"}, "notes_on_the_results": {"notes": ["The spins were started in the crystal's ferromagnetic order. The reference, CoTe₂, is calculated with no moments allowed, so any shift includes what the moments themselves do. The calculated moment on Co, if it is real, would split the line into a multiplet. That is left out, since the level is averaged over both spins, so a spectrum's tallest peak may lie elsewhere. The hole changes its atom's valence moment from 2.3 to 0.9 μB. A real line then has satellites, and this is the energy of its best screened part.", "The level's depth is from the crystal's own cell, and the screening part from two runs of the supercell with the same settings, with the hole and without. There the hole's atom is a species of its own, and the others may have softer PAW files. The own cell was solved both by mixing the density and by direct minimisation of the energy (ALGO = All, followed by a few steps of mixing). The second gave a state that is 68 meV per atom lower, which is the one taken. The times include both.", "The remaining notes are on the crystal's structure and ground state.", "Learned potentials relaxed some other structures of this formula and put them higher, and DFT didn't calculate them, so one may still be lower."]}, "run_times": {"this_property": ["VASP, r²SCAN ground state with its core levels, 3 runs: from 1.9 min (3 atoms, 3,600 k-points) to 11 min (4 atoms, 3,456 k-points, spin-polarised) on 16 vCPUs (AMD EPYC), summing to 15 min.", "VASP, r²SCAN ΔSCF core-level binding energy from a ground state and a core-hole run, 2 runs: 18 min (54 atoms, 25 k-points) and 31 min (32 atoms, 54 k-points, spin-polarised) on 16 vCPUs.", "Together these used 17 vCPU-hours.", "Its runs, timed or not, include those on its reference."]}}